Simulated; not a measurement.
{"formula": "Ca3PbTe4", "space_group": "Cmmm", "property": "band gap", "method": {"name": "HSE06, without phonons or spin–orbit coupling, but for the values that name the coupling", "program": "dft", "known_error": "In our tests on 56 compounds of Tl, Pb or Bi, HSE06 without spin–orbit coupling missed the measured gap by 0.5 eV on average, and was usually too wide."}, "notes": ["HSE06's band edges were sought on its k-mesh, at points where the ground state's bands lie at or near their edges, and where its own levels pointed to a narrower gap. So a place that symmetry doesn't fix is usually taken from those bands, and is only rough.", "The change that spin–orbit coupling makes to the gap is from HSE06 made self-consistent with it.", "In our tests on 16 gaps under 4 eV, HSE06 with the coupling was 0.2 eV narrower than measured on average, and it can be 1 eV narrower in an ionic crystal.", "Coordinates of k are in the reciprocal axes of the conventional cell."], "structure": {"cell": {"a": 9.059, "b": 12.796, "c": 4.516}, "sites": [["Ca", "2a", 0, 0, 0], ["Ca", "4f", 0.25, 0.25, 0.5], ["Pb", "2b", 0.5, 0, 0], ["Te", "4h", 0.2447, 0, 0.5], ["Te", "4i", 0, 0.2476, 0]], "relaxed_in": "r²SCAN+rVV10", "starting_structure": "a calculated one from the Alexandria database"}, "values": {"band_gap_eV": 2.69, "gap_type": "indirect", "valence_top_at": "near k = (0.5, 0, 0)", "conduction_bottom_at": "Γ", "least_direct_gap_eV": 2.79, "least_direct_gap_at": "zone-boundary point k = (0.5, 0.5, 0)", "band_gap_with_spin_orbit_eV": 2.19, "least_direct_gap_with_spin_orbit_eV": 2.23}, "ground_state": {"method": "r²SCAN+rVV10", "program": "dft", "energy_above_hull_meV_per_atom": 16, "band_gap_eV": 2.31, "band_gap_with_spin_orbit_eV": 1.93, "magnetic_order": "none"}, "run_times": {"this_property": ["HSE06 single point with band energies, 2 runs (8 atoms): 14 s (16 k-points, bands at 1 k-point) and 25 s (45 k-points, bands at 7 k-points) on 16 vCPUs (Intel Xeon).", "HSE06+SOC single point with band energies (8 atoms, 16 k-points, bands at 1 k-point): 83 s on 16 vCPUs (Intel Xeon).", "Together these used 33 vCPU-minutes."]}}